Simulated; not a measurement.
{"formula": "TlCuHfSeS2", "space_group": "Cmcm", "property": "spin–orbit splittings at the band edges", "method": {"name": "r²SCAN with spin–orbit coupling", "program": "dft", "known_error": "In our tests on 11 semiconductors with no atom heavier than tellurium, r²SCAN's split-off energies were typically 5% under the measured ones (in Carrier and Wei, arXiv:cond-mat/0403409), while its gaps are usually too narrow, and its spin splittings have had only one test against measurement (Sakano et al., arXiv:1205.3005)."}, "notes": ["The bands, and so the gap, were made self-consistent with spin–orbit coupling, with no atom moved.", "The crystal has an inversion, which with time reversal keeps every level twofold, so no band's spins are split.", "Coordinates of k are in the reciprocal axes of the conventional cell.", "The remaining notes are on the crystal's structure and ground state.", "r²SCAN puts Cu's and Ag's filled d levels too high, so such a compound's gap is typically 0.6 to 1.1 eV too narrow, and can close."], "values": {"r²SCAN_gap_without_the_coupling_eV": 0.81, "r²SCAN_gap_with_the_coupling_eV": 0.73, "valence_top_at": "zone-boundary point k = (0, 1, 0)", "conduction_bottom_at": "near k = (0.43, 1, 0)", "valence_spin_splitting_meV": 0, "valence_spin_splitting_coefficient_α_eV_Å": 0, "conduction_spin_splitting_meV": 0, "conduction_spin_splitting_coefficient_α_eV_Å": 0}, "structure": {"cell": {"a": 3.737, "b": 14.544, "c": 10.009}, "sites": [["Tl", "4c", 0, 0.2442, 0.25], ["Cu", "4c", 0, 0.5384, 0.25], ["Hf", "4a", 0, 0, 0], ["Se", "4c", 0, 0.9297, 0.25], ["S", "8f", 0, 0.3841, 0.5531]], "relaxed_in": "r²SCAN", "starting_structure": "a calculated one from the Open Quantum Materials Database"}, "ground_state": {"method": "r²SCAN", "program": "dft", "energy_above_hull_meV_per_atom": 15, "magnetic_order": "none"}, "notes_on_the_results": {"notes": ["Without the coupling, neither edge is a threefold level that lies clear of the other bands, so no split-off energy is given."]}, "run_times": {"this_property": ["r²SCAN+SOC single point with band energies (12 atoms, 81 k-points, with a search for the band edges over many further k-points): 16 s on 16 vCPUs (Intel Xeon)."]}}